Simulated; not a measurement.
{"material": "amorphous Si₂N₂O", "defect": "Cd in place of Si", "method": "These results are calculated by density functional theory, in the hybrid HSE06 unless a key names another functional. The film is modelled by 6 periodic cells, with no surface, which were chosen from 32 for a low energy, a wide gap and few dangling bonds. First the learned potential PET-MAD-S 1.6 quenched 1 from the melt at about 60 K/ps, with springs to keep hot anions from pairing; learned NEP potentials quenched 5 from the melt at about 4 K/ps and a chosen density, with springs against gas molecules, and the learned PET-MAD-S 1.6 annealed those. r²SCAN then aged each by keeping whichever of over 100 local disturbances lowered it, and r²SCAN+rVV10 relaxed it to zero stress. Plain r²SCAN then relaxed its atoms once more. Each site is a random Si atom of a cell. The film only relaxes about the defect, and isn't melted or annealed with it, so an impurity that was there during growth may be bonded otherwise. Our plane-wave PAW DFT code relaxed each charge at fixed volume and spin, first in r²SCAN (500 eV) from distorted starts and from the neighbouring charges' structures, and then in HSE06 (450 eV) from the best of those, at the k-point (¼, ¼, ¼), with Γ too for the band edges. Spin–orbit coupling and zero-point motion are left out. Charged cells have Kumagai and Oba's correction, and vertical levels that of Gake et al., both in our own code, with the film's dielectric constants from perturbation theory in r²SCAN, at Γ in one to three of its cells. A carrier that is trapped away from the defect gets a point charge of its own, even in a neutral cell. Where such a neutral has one pair and no spin, the defect's point charge is shifted by the dipole of the ions' moves. With a distant carrier the correction is rough, and can be off by more than the error stated below.", "known_error": "In our tests, mostly on vacancies, H and main-group guests in oxides and nitrides, a site's thermodynamic level in HSE06 moved by 0.05 eV in VASP at the same structures (root mean square), by 0.2 in a cell four times as large, and by 0.2 with 60% more starts, which moved a mean of six sites by 0.1. Most hardly moved, and a few by 1 eV or more. Those starts moved HSE06's vertical levels by 0.4 eV, and formation energies in both HSE06 and r²SCAN by 0.2, apart from two sites in Si₃N₄. Where we compared them, HSE06's gaps of such cells lay from about 1.5 eV under measured ones (SiO₂ and AlN) to about 1 over (Nb₂O₅), so whether a level near an edge is in a real film's gap isn't settled.", "check_against_measurements": "We found no measured level of an identified defect in an amorphous nitride. In HSE06, eleven vertical levels in amorphous oxides were 0.9 eV from measured absorption, photoemission and detrapping energies (root mean square), which misses our bar of 0.6, though an absorption also has the attraction that these leave out. The error in a change was 1.2 eV, against 2.1 for predicting none. HSE06's thermodynamic levels in two silicate glasses failed against redox potentials in melts: under 80% of pairs were in order, and changes were worse than predicting none. A melt compensates each charge and these cells don't, and the errors follow the defect's charge, by about 1 eV for each unit.", "definitions": "A level is the Fermi level at which two relaxed charges are equal in energy, whatever barrier lies between them. A vertical level keeps the atoms of its first charge, and has no attraction between electron and hole. Each method's edges are its own highest filled and lowest empty levels of the same cell with nothing added. They can be tail states, and they and the film's own traps can lie on the miscoordinated atoms that a fast quench leaves. U is the level at which a charge gains an electron less that at which it loses one. It is given only at sites where every carrier is on or beside the defect, and the spin on the Cd changes in both steps with no bond between anions made or broken, so its mean needn't be the difference of the mean levels. A carrier counts as spread if under about half of it lies in a sphere of 15 atoms' volume. So small a cell can't hold a shallow, hydrogen-like state. A state with no unpaired electron is spin-restricted. Some vertical levels' final states were also tried with two unpaired electrons, of parallel or opposed spins, and the lowest that is on or beside the defect counts. Each method has its own state of each charge, which is the lowest that it found before any correction, except that one with a spread carrier has to be 0.7 eV lower to count, and one with a carrier trapped elsewhere 0.5 eV. Charges that weren't tried can be lower, as the film itself can trap further carriers. A bond is any contact within 0.45 Å of the covalent radii's sum that no third atom bridges at over 80°. But two cations, or two anions, that have two N or O neighbours in common count as bonded only if they share a filled orbital near the gap. Formation energies have the Fermi level at the method's own valence edge, and exchange atoms with hcp Cd and Si. They leave out what the glass itself gained, where undoing the defect shows a gain. If the Cd held all the change, its formal valence would be the charge plus 4.", "charges_tried": ["0", "−1", "−2"], "sites": 6, "levels": [{"charges": "0/−1", "above_valence_edge_in_hse06_ev": {"mean": 1.76, "standard_deviation": 0.82, "sites": 6}, "below_conduction_edge_in_hse06_ev": {"mean": 2.92, "standard_deviation": 0.67, "sites": 6}, "above_valence_edge_by_site_in_hse06_ev": [2.73, 2.06, 0.78, 1.39, 1.03, 2.57], "above_valence_edge_where_all_carriers_are_on_or_beside_the_defect_in_hse06_ev": {"mean": 2.06, "standard_deviation": 0.94, "sites": 2}, "above_valence_edge_in_r2scan_ev": {"mean": 0.88, "standard_deviation": 0.64, "sites": 6}, "notes_on_hse06": ["At 2 of the 6 sites the spin changes on the atoms beside the Cd, and hardly on the Cd itself.", "At 2 of the 6 sites a carrier lies mainly on the film's atoms beyond the defect's first neighbours at charge 0, in a trap that the film has anyway or that the defect made.", "At 1 of the 6 sites a carrier lies mainly on the film's atoms beyond the defect's first neighbours at charge −1, in a trap that the film has anyway or that the defect made.", "At 1 of the 6 sites a carrier lies mainly on the film's atoms beyond the defect's first neighbours at charge 0 and −1, in a trap that the film has anyway or that the defect made."]}, {"charges": "−1/−2", "above_valence_edge_in_hse06_ev": {"mean": 1.6, "standard_deviation": 0.33, "sites": 6}, "below_conduction_edge_in_hse06_ev": {"mean": 3.09, "standard_deviation": 0.34, "sites": 6}, "above_valence_edge_by_site_in_hse06_ev": [1.45, 1.97, 1.02, 1.73, 1.73, 1.67], "above_valence_edge_where_all_carriers_are_on_or_beside_the_defect_in_hse06_ev": {"mean": 1.47, "standard_deviation": 0.32, "sites": 4}, "above_valence_edge_in_r2scan_ev": {"mean": 1.14, "standard_deviation": 0.3, "sites": 6}, "notes_on_hse06": ["At 4 of the 6 sites the spin changes on the atoms beside the Cd, and hardly on the Cd itself.", "At 2 of the 6 sites a carrier lies mainly on the film's atoms beyond the defect's first neighbours at charge −1, in a trap that the film has anyway or that the defect made."]}, {"charges": "0/−2", "above_valence_edge_in_hse06_ev": {"mean": 1.68, "standard_deviation": 0.49, "sites": 6}, "below_conduction_edge_in_hse06_ev": {"mean": 3.01, "standard_deviation": 0.37, "sites": 6}, "above_valence_edge_by_site_in_hse06_ev": [2.09, 2.02, 0.9, 1.56, 1.38, 2.12], "above_valence_edge_where_all_carriers_are_on_or_beside_the_defect_in_hse06_ev": {"mean": 1.89, "standard_deviation": 0.29, "sites": 3}, "above_valence_edge_in_r2scan_ev": {"mean": 1.01, "standard_deviation": 0.42, "sites": 6}, "notes_on_hse06": ["At 3 of the 6 sites a carrier lies mainly on the film's atoms beyond the defect's first neighbours at charge 0, in a trap that the film has anyway or that the defect made."]}], "vertical_levels": [{"from_charge": "0", "to_charge": "−1", "above_valence_edge_in_hse06_ev": {"mean": 4.94, "sites": 1}, "below_conduction_edge_in_hse06_ev": {"mean": 0.2, "sites": 1}, "above_valence_edge_by_site_in_hse06_ev": [4.94, null, null, null, null, null], "notes_on_hse06": ["At 5 of the 6 sites there is no value, as a carrier lay away from the defect, the orbital nearest the gap wasn't the defect's, the changed state wasn't found on it, or a calculation failed. Any mean leaves such sites out."]}, {"from_charge": "−1", "to_charge": "0", "above_valence_edge_in_hse06_ev": {"mean": 0.12, "sites": 1}, "below_conduction_edge_in_hse06_ev": {"mean": 4.66, "sites": 1}, "above_valence_edge_by_site_in_hse06_ev": [null, null, null, 0.12, null, null], "notes_on_hse06": ["At 5 of the 6 sites there is no value, as a carrier lay away from the defect, the orbital nearest the gap wasn't the defect's, the changed state wasn't found on it, or a calculation failed. Any mean leaves such sites out."]}, {"from_charge": "−1", "to_charge": "−2", "above_valence_edge_in_hse06_ev": {"mean": 2.61, "standard_deviation": 0.73, "sites": 4}, "below_conduction_edge_in_hse06_ev": {"mean": 2.08, "standard_deviation": 0.68, "sites": 4}, "above_valence_edge_by_site_in_hse06_ev": [2.44, null, 1.69, 2.91, null, 3.41], "notes_on_hse06": ["At 2 of the 6 sites there is no value, as a carrier lay away from the defect, the orbital nearest the gap wasn't the defect's, the changed state wasn't found on it, or a calculation failed. Any mean leaves such sites out."]}, {"from_charge": "−2", "to_charge": "−1", "above_valence_edge_in_hse06_ev": {"mean": 0.83, "standard_deviation": 0.04, "sites": 2}, "below_conduction_edge_in_hse06_ev": {"mean": 4.13, "standard_deviation": 0.21, "sites": 2}, "above_valence_edge_by_site_in_hse06_ev": [0.85, null, null, 0.8, null, null], "notes_on_hse06": ["At 4 of the 6 sites there is no value, as a carrier lay away from the defect, the orbital nearest the gap wasn't the defect's, the changed state wasn't found on it, or a calculation failed. Any mean leaves such sites out."]}], "states_in_hse06": [{"charge": "0", "sites_by_where_its_carriers_lie": {"on or beside the defect": 3, "some trapped elsewhere in the film": 3}, "sites_where_it_is_the_lowest_of_the_charges_tried_somewhere_in_the_gap": 6, "sites_by_unpaired_electrons": {"0": 4, "2": 2}, "sites_by_element_with_most_spin": {"N": 2}, "sites_with_a_new_bond_between_anions": {"N–N": 4}, "the_guests_spin_and_bonds_are_of": "the 3 of these sites with no carrier elsewhere", "bonds_of_the_added_Cd": {"N": {"mean_number": 2.3, "mean_length_angstrom": 2.22}, "O": {"mean_number": 1.0, "mean_length_angstrom": 2.18}}, "formation_energy_in_r2scan_ev": {"mean": 7.05, "standard_deviation": 0.34, "sites": 6}}, {"charge": "−1", "sites_by_where_its_carriers_lie": {"on or beside the defect": 4, "some trapped elsewhere in the film": 2}, "sites_where_it_is_the_lowest_of_the_charges_tried_somewhere_in_the_gap": 3, "sites_by_unpaired_electrons": {"1": 6}, "sites_by_element_with_most_spin": {"N": 6}, "the_guests_spin_and_bonds_are_of": "the 4 of these sites with no carrier elsewhere", "spin_on_the_added_Cd_where_the_state_has_unpaired_electrons": {"mean": 0.02, "standard_deviation": 0.03, "sites": 4}, "bonds_of_the_added_Cd": {"N": {"mean_number": 3.2, "mean_length_angstrom": 2.13}, "O": {"mean_number": 0.8, "mean_length_angstrom": 2.22}}, "formation_energy_in_r2scan_ev": {"mean": 7.93, "standard_deviation": 0.42, "sites": 6}}, {"charge": "−2", "sites_where_it_is_the_lowest_of_the_charges_tried_somewhere_in_the_gap": 6, "sites_by_unpaired_electrons": {"0": 6}, "bonds_of_the_added_Cd": {"N": {"mean_number": 3.2, "mean_length_angstrom": 2.15}, "O": {"mean_number": 0.8, "mean_length_angstrom": 2.19}}, "formation_energy_in_r2scan_ev": {"mean": 9.07, "standard_deviation": 0.6, "sites": 6}}], "film": {"cells": 6, "atoms_in_a_cell": {"N": 44, "O": 22, "Si": 44}, "atoms_of_all_its_cells_by_number_of_bonds_in_r2scan": {"N": {"2": 3, "3": 257, "4": 4}, "O": {"2": 128, "3": 4}, "Si": {"4": 259, "5": 5}}, "density_in_r2scan_rvv10_g_per_cm3": 2.84, "static_dielectric_constant_in_r2scan": 6.31, "electronic_dielectric_constant_in_r2scan": 3.33, "gap_in_hse06_ev": 4.68, "gap_in_r2scan_ev": 3.73, "cells_found_to_trap_one_hole_stably_with_nothing_added_in_hse06": "6 of 6", "level_of_that_hole_above_valence_edge_in_hse06_ev": {"mean": 0.44, "standard_deviation": 0.3, "sites": 6}, "cells_found_to_trap_one_electron_stably_with_nothing_added_in_hse06": "6 of 6", "level_of_that_electron_above_valence_edge_in_hse06_ev": {"mean": 3.75, "standard_deviation": 0.5, "sites": 6}}, "run_times": ["a batch of r²SCAN relaxations in our DFT code, 65 runs (110 atoms): 11 to 870 s each on 16 vCPUs (AMD EPYC, Intel Xeon).", "a batch of r²SCAN single points in our DFT code, 6 runs (110 atoms): 8 to 13 s each on 16 vCPUs (AMD EPYC).", "a batch of HSE06 relaxations in our DFT code, 39 runs (110 atoms): 50 to 1,407 s each on 16 vCPUs (AMD EPYC).", "a batch of HSE06 single points in our DFT code, 10 runs (110 atoms): 23 to 524 s each on 16 vCPUs (AMD EPYC).", "a further HSE06 relaxation in our DFT code, 2 runs (110 atoms): 97 to 146 s each on 16 vCPUs (Intel Xeon).", "a further r²SCAN relaxation in our DFT code, 5 runs (110 atoms): 61 to 109 s each on 8 vCPUs (Intel Xeon).", "a further HSE06 relaxation in our DFT code, 3 runs: 295 to 354 s each on 8 vCPUs (Intel Xeon).", "a further r²SCAN relaxation in our DFT code, 5 runs (110 atoms): 140 to 186 s each on 4 vCPUs (Intel Xeon).", "a further HSE06 single point in our DFT code, 2 runs (110 atoms): 229 to 247 s each on 8 vCPUs (Intel Xeon).", "a further r²SCAN relaxation in our DFT code: 17 s on 16 vCPUs (Intel Xeon)."]}